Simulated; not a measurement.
{"subject": "Diffusion of Mg along the Σ11 (113)[1-10] symmetric tilt boundary of Mo (bcc)", "series": ["Solutes and the host's own atoms diffusing along the Σ11 (113)[1-10] symmetric tilt boundary of Mo (bcc), in which the moving element changes", "Diffusion of Mg along grain boundaries of Mo (bcc), in which the boundary changes", "Diffusion of Mg along the Σ11 (113)[1-10] symmetric tilt boundary of metals, in which the host changes"], "method": "Plane-wave PAW r²SCAN, at a cutoff of 450 eV, with no spin–orbit coupling, zero-point energy, tunnelling or entropy. The periodic cell has 168 sites and one defect, 10.0 Å from its images. Its size is fixed, as are the atoms at its second boundary, 13.6 Å away. The perfect crystal's cell has 128 sites, and meshes that are about as dense. A learned potential proposed the defect's forms and the hops between them, some of several atoms at once, within about 4.5 Å of the boundary. An optimiser of ours then relaxed on r²SCAN's forces the forms that might be lowest, and the forms and saddles of the lowest routes, aiming at 0.03 eV/Å, on 4 k-points and with a Gaussian smearing of 0.25 eV. Those runs had no spin. It passed by those of the host's hops that the potential, corrected by the case's DFT results, put about 0.3 eV or more under their route's top. Hops in which atoms pass from site to site in a ring round the cell were left out. Each relaxed hop was traced from end to end, in steps that move no atom by more than about 1 Å, so a short one may have no points but its ends and its top. No frequencies were calculated. Each energy is a single point on 22 k-points, with a search for lower electronic states, extrapolated from a smearing of 0.15 eV. There the program solves a few k-points and interpolates to the rest, and the search's trials take a coarser mesh. The other methods are such single points on r²SCAN's deciding structures, on 22 k-points, scaled to their own volume of Mo: PBEsol (300 eV, lengths × 0.9932) and RPBE (300 eV, lengths × 1.008). Lengths, charges and moments are r²SCAN's. A route is a chain of hops that carries Mg on without end, at least partly along the named direction, and its migration barrier is its highest point over that defect's lowest form. A guest and its vacancy or extra atom travel together, within about half the cell's width, so routes on which they part are left out. Each activation energy counts from the lowest state in its own cell, so where the boundary binds the mover it can have a higher one than the crystal and still carry more. An activation energy adds the cost of forming that defect from the lowest state of Mg in the same cell, with the host's atoms taken from or given to the perfect crystal.", "known_errors": "In random cases without a gap, a second search, twice as hard and on another potential, changed the easiest direction's value by 0.03 eV on average (2% of the mean value), and by over 0.1 eV in 4 of 32, and the other direction's by 0.02 eV on average (1% of the mean value), and by over 0.1 eV in 3 of 32. In tests, mostly of metals' grain boundaries, a new search in a cell of about twice the area changed the easiest direction's value by 0.15 eV on average (8% of the mean value), and by over 0.1 eV in 7 of 12, and the other direction's by 0.13 eV on average (6% of the mean value), and by over 0.1 eV in 3 of 11. One ordered boundary or interface at 0 K isn't a real one, which is more disordered and has many routes.", "lab_check": "This sort missed its lab check, of activation energies in metals. Differences between guests in one metal were off by 0.41 eV, or 148% of their measured size. Differences between metals' self-diffusion were off by 0.50 eV, or 54% of their measured size. Most guests' measurements are of the triple product, which includes segregation, and were compared with the route's top over the guest in the perfect crystal. The median of three of our higher-energy boundaries stood for a polycrystal. Each was taken in its easiest direction, though a real polycrystal needs the harder ones too.", "clean_boundary": {"method": "r²SCAN", "crystal": "bcc", "sigma": 11, "disorientation_deg": 50.48, "energy_J_m2": 2.032, "excess_volume_A": 0.28, "work_of_separation_J_m2": 4.6, "roomiest_hole_radius_A": 2.22, "roomiest_hole_radius_in_the_bulk_A": 1.76, "repeat_in_coincidence_cells": 1, "found_by": "A search of 5,109 trials on interatomic potentials, ranked by the learned PET-MAD, varied the grains' slide, the boundary's number of atoms and its repeat, at the crystal's composition. r²SCAN relaxed the lowest candidates, and this is the lowest of those that ended soundly, or the simplest that ties with it."}, "doubts": ["Some of these results are doubtful; see the notes after them."], "in_the_perfect_crystal": [{"defect": "Mg on a site", "searched": {"PET-MAD": {"starts": 5, "forms": 1}, "r²SCAN": {"forms": 1}}, "forms": [{"form": "A", "Mg": {"neighbours_A": {"Mo": [2.78, 2.78, 2.78, 2.78, 2.78, 2.78, 2.78, 2.78, 3.12, 3.12, 3.12, 3.12, 3.12, 3.12]}, "next_atom_beyond_those_A": 4.46, "Voronoi_volume_A3": 16.1, "from_the_nearest_Mo_site_A": 0.0, "Bader_charge_e": 1.56}, "over_the_lowest_form_eV": {"r²SCAN": 0.0}}], "lowest_form_over_the_lowest_state_of_Mg_here_eV": {"r²SCAN": 0.0, "PBEsol": 0.0, "RPBE": 0.0}}, {"defect": "Mg in place of Mo, with one Mo vacancy", "searched": {"PET-MAD": {"starts": 25, "forms": 6, "paths": 12}, "r²SCAN": {"forms": 2, "paths": 2}}, "forms": [{"form": "A", "Mg": {"neighbours_A": {"Mo": [2.75, 2.75, 2.75, 2.82, 2.82, 2.82, 2.93, 3.03, 3.03, 3.03, 3.22, 3.22, 3.22]}, "next_atom_beyond_those_A": 4.27, "Voronoi_volume_A3": 18.2, "from_the_nearest_Mo_site_A": 0.19, "Bader_charge_e": 1.55}, "emptiest_Mo_site_before_it_was_emptied": {"neighbours_A": {"Mo": [2.73, 2.73, 2.73, 2.73, 2.73, 2.73, 2.73, 2.73, 3.15, 3.15, 3.15, 3.15, 3.15, 3.15]}, "next_atom_beyond_those_A": 4.46, "Voronoi_volume_A3": 15.6}, "nearest_atom_to_that_site_now_A": 2.54, "Mg_to_that_A": 2.54, "over_the_lowest_form_eV": {"r²SCAN": 0.0}}, {"form": "B", "Mg": {"neighbours_A": {"Mo": [2.78, 2.78, 2.78, 2.78, 2.78, 2.78, 2.78, 2.78, 3.11, 3.11, 3.11, 3.12, 3.13, 3.13]}, "next_atom_beyond_those_A": 4.45, "Voronoi_volume_A3": 16.2, "from_the_nearest_Mo_site_A": 0.01, "Bader_charge_e": 1.56}, "emptiest_Mo_site_before_it_was_emptied": {"neighbours_A": {"Mo": [2.73, 2.73, 2.73, 2.73, 2.73, 2.73, 2.73, 2.73, 3.15, 3.15, 3.15, 3.15, 3.15, 3.15]}, "next_atom_beyond_those_A": 4.46, "Voronoi_volume_A3": 15.6}, "nearest_atom_to_that_site_now_A": 2.68, "Mg_to_that_A": 4.45, "over_the_lowest_form_eV": {"r²SCAN": 0.2}}], "lowest_form_over_the_lowest_state_of_Mg_here_eV": {"r²SCAN": 2.92, "PBEsol": 2.84, "RPBE": 2.62}, "main_hops": [{"hop": 1, "between_forms": ["A", "A"], "atoms_that_move_A": [["Mg", 2.35]], "Mg_at_the_top": {"neighbours_A": {"Mo": [2.71, 2.71, 2.71, 2.71, 2.71, 2.71]}, "next_atom_beyond_those_A": 3.38, "Voronoi_volume_A3": 19.9, "Bader_charge_e": 1.54}, "top_over_its_two_ends_eV": {"r²SCAN": [0.64, 0.64]}, "top_over_the_lowest_form_eV": {"r²SCAN": 0.64}}, {"hop": 2, "between_forms": ["A", "B"], "atoms_that_move_A": [["Mo", 2.66]], "Mo_at_the_top": {"neighbours_A": {"Mo": [2.65, 2.66, 2.66, 2.69, 2.69, 2.7]}, "next_atom_beyond_those_A": 3.14, "Voronoi_volume_A3": 19.2, "Bader_charge_e": 0.04}, "top_over_its_two_ends_eV": {"r²SCAN": [1.4, 1.2]}, "top_over_the_lowest_form_eV": {"r²SCAN": 1.4}}], "lowest_route_in_any_direction": {"hops_in_a_repeat": 7, "repeat_A": 2.74, "highest_hop": 2, "migration_barrier_eV": {"r²SCAN": 1.4, "PBEsol": 1.31, "RPBE": 1.24}}}, {"defect": "Mg as an interstitial, or on a site beside an interstitial Mo atom", "not_calculated": "The learned potential put this defect's forms, and any routes that it found, over 1 eV above another's."}], "at_the_boundary": [{"defect": "Mg on a site", "searched": {"PET-MAD": {"starts": 34, "forms": 18}, "r²SCAN": {"forms": 1}}, "forms": [{"form": "A", "Mg": {"height_A": 0.18, "neighbours_A": {"Mo": [2.8, 3.03, 3.03, 3.04, 3.09, 3.15, 3.17, 3.17, 3.19, 3.21, 3.21, 3.25, 3.26, 3.29, 3.3, 3.75, 3.78]}, "next_atom_beyond_those_A": 4.43, "Voronoi_volume_A3": 20.6, "from_the_nearest_Mo_site_A": 0.23, "Bader_charge_e": 1.57}, "over_the_lowest_form_eV": {"r²SCAN": 0.0}}], "lowest_form_over_the_lowest_state_of_Mg_here_eV": {"r²SCAN": 0.0, "PBEsol": 0.0, "RPBE": 0.0}}, {"defect": "Mg in place of Mo, with one Mo vacancy", "searched": {"PET-MAD": {"starts": 292, "forms": 283, "paths": 406}, "r²SCAN": {"forms": 32, "paths": 22, "further_tops_looked_at": 7}}, "forms": [{"form": "A", "Mg": {"height_A": 1.2, "neighbours_A": {"Mo": [2.86, 2.91, 2.99, 2.99, 3.03, 3.03, 3.08, 3.08, 3.24, 3.26, 3.32, 3.32]}, "next_atom_beyond_those_A": 3.68, "Voronoi_volume_A3": 21.1, "from_the_nearest_Mo_site_A": 0.8, "Bader_charge_e": 1.54}, "emptiest_Mo_site_before_it_was_emptied": {"height_A": 0.16, "neighbours_A": {"Mo": [2.47, 2.52, 2.69, 2.69, 2.69, 2.69, 2.78, 2.97, 2.98, 2.98, 2.98]}, "next_atom_beyond_those_A": 4.09, "Voronoi_volume_A3": 15.1}, "nearest_atom_to_that_site_now_A": 1.71, "Mg_to_that_A": 1.71, "over_the_lowest_form_eV": {"r²SCAN": 0.0}}, {"form": "B", "Mg": {"height_A": 1.05, "neighbours_A": {"Mo": [2.55, 2.65, 2.67, 2.78, 2.78, 2.79, 2.95, 3.0, 3.11, 3.14, 3.21, 3.26]}, "next_atom_beyond_those_A": 3.69, "Voronoi_volume_A3": 17.0, "from_the_nearest_Mo_site_A": 0.15, "Bader_charge_e": 1.51}, "emptiest_Mo_site_before_it_was_emptied": {"height_A": 0.16, "neighbours_A": {"Mo": [2.47, 2.52, 2.69, 2.69, 2.69, 2.69, 2.78, 2.97, 2.98, 2.98, 2.98]}, "next_atom_beyond_those_A": 4.09, "Voronoi_volume_A3": 15.1}, "nearest_atom_to_that_site_now_A": 1.95, "Mg_to_that_A": 2.61, "over_the_lowest_form_eV": {"r²SCAN": 0.88}}, {"form": "C", "Mg": {"height_A": 1.83, "neighbours_A": {"Mo": [2.55, 2.67, 2.68, 2.78, 2.86, 2.95, 2.97, 3.03, 3.1, 3.13, 3.22, 3.26]}, "next_atom_beyond_those_A": 3.98, "Voronoi_volume_A3": 17.5, "from_the_nearest_Mo_site_A": 0.26, "Bader_charge_e": 1.52}, "emptiest_Mo_site_before_it_was_emptied": {"height_A": 1.97, "neighbours_A": {"Mo": [2.47, 2.57, 2.68, 2.71, 2.71, 2.84, 3.03, 3.03, 3.11]}, "next_atom_beyond_those_A": 3.16, "Voronoi_volume_A3": 16.6}, "nearest_atom_to_that_site_now_A": 1.63, "Mg_to_that_A": 4.33, "host_atoms_well_off_their_sites": 2, "over_the_lowest_form_eV": {"r²SCAN": 1.03}}, {"form": "D", "Mg": {"height_A": 2.87, "neighbours_A": {"Mo": [2.75, 2.75, 2.8, 2.83, 2.92, 2.93, 2.98, 2.98, 3.1, 3.31, 3.31, 3.42]}, "next_atom_beyond_those_A": 3.47, "Voronoi_volume_A3": 19.3, "from_the_nearest_Mo_site_A": 0.47, "Bader_charge_e": 1.55}, "emptiest_Mo_site_before_it_was_emptied": {"height_A": 1.11, "neighbours_A": {"Mo": [2.58, 2.58, 2.67, 2.67, 2.69, 2.69, 2.74, 3.01, 3.16, 3.16, 3.17, 3.25, 3.25]}, "next_atom_beyond_those_A": 3.84, "Voronoi_volume_A3": 15.8}, "nearest_atom_to_that_site_now_A": 2.14, "Mg_to_that_A": 2.14, "over_the_lowest_form_eV": {"r²SCAN": 1.21}}, {"form": "E", "Mg": {"height_A": 3.21, "neighbours_A": {"Mo": [2.68, 2.74, 2.74, 2.77, 2.82, 2.87, 2.9, 2.99, 3.08, 3.18, 3.19, 3.27, 3.34]}, "next_atom_beyond_those_A": 3.93, "Voronoi_volume_A3": 17.6, "from_the_nearest_Mo_site_A": 0.18, "Bader_charge_e": 1.54}, "emptiest_Mo_site_before_it_was_emptied": {"height_A": 1.97, "neighbours_A": {"Mo": [2.47, 2.57, 2.68, 2.71, 2.71, 2.84, 3.03, 3.03, 3.11]}, "next_atom_beyond_those_A": 3.16, "Voronoi_volume_A3": 16.6}, "nearest_atom_to_that_site_now_A": 1.46, "Mg_to_that_A": 2.54, "host_atoms_well_off_their_sites": 1, "over_the_lowest_form_eV": {"r²SCAN": 1.21}}], "lowest_form_over_the_lowest_state_of_Mg_here_eV": {"r²SCAN": 1.38, "PBEsol": 1.36, "RPBE": 1.28}, "main_hops": [{"hop": 1, "between_forms": ["E", "C"], "atoms_that_move_A": [["Mo", 2.62], ["Mg", 2.57], ["Mo", 1.38], ["Mo", 1.3], ["Mo", 1.23]], "Mg_at_the_top": {"height_A": 2.74, "neighbours_A": {"Mo": [2.68, 2.7, 2.74, 2.74, 2.8, 2.85, 3.07, 3.1, 3.28]}, "next_atom_beyond_those_A": 3.53, "Voronoi_volume_A3": 19.3, "Bader_charge_e": 1.52}, "top_over_its_two_ends_eV": {"r²SCAN": [1.02, 1.21]}, "top_over_the_lowest_form_eV": {"r²SCAN": 2.24}}, {"hop": 2, "between_forms": ["B", "D"], "atoms_that_move_A": [["Mo", 2.87], ["Mg", 2.24], ["Mo", 1.93]], "Mg_at_the_top": {"height_A": 1.2, "neighbours_A": {"Mo": [2.63, 2.68, 2.71, 2.71, 2.74, 2.78, 2.85, 2.85, 3.04, 3.22, 3.24, 3.25]}, "next_atom_beyond_those_A": 3.8, "Voronoi_volume_A3": 16.8, "Bader_charge_e": 1.52}, "top_over_its_two_ends_eV": {"r²SCAN": [1.79, 1.46]}, "top_over_the_lowest_form_eV": {"r²SCAN": 2.67}}], "lowest_route_along_[1-10]": {"hops_in_a_repeat": 10, "repeat_A": {"[1-10]": 4.46, "[33-2]": 0.0}, "highest_hop": 1, "migration_barrier_eV": {"r²SCAN": 2.24, "PBEsol": 2.15, "RPBE": 2.05}}, "lowest_route_along_[33-2]": {"hops_in_a_repeat": 24, "repeat_A": {"[1-10]": 2.23, "[33-2]": 7.39}, "highest_hop": 2, "migration_barrier_eV": {"r²SCAN": 2.67, "PBEsol": 2.64, "RPBE": 2.51}}}, {"defect": "Mg as an interstitial, or on a site beside an interstitial Mo atom", "searched": {"PET-MAD": {"starts": 248, "forms": 149, "paths": 1217}, "r²SCAN": {"forms": 21, "paths": 9, "further_tops_looked_at": 26}}, "forms": [{"form": "A", "Mg": {"height_A": 0.18, "neighbours_A": {"Mo": [2.78, 3.02, 3.03, 3.04, 3.07, 3.17, 3.18, 3.22, 3.23, 3.24, 3.24, 3.25, 3.28, 3.3, 3.31, 3.34]}, "next_atom_beyond_those_A": 3.8, "Voronoi_volume_A3": 20.6, "from_the_nearest_Mo_site_A": 0.24, "Bader_charge_e": 1.58}, "Mo_atom_farthest_off_a_site": {"height_A": 0.19, "neighbours_A": {"Mo": [2.42, 2.57, 2.58, 2.59, 2.68, 2.7, 2.77]}, "next_atom_beyond_those_A": 3.13, "Voronoi_volume_A3": 16.0, "from_the_nearest_Mo_site_A": 1.28}, "Mg_to_that_A": 5.65, "host_atoms_well_off_their_sites": 2, "over_the_lowest_form_eV": {"r²SCAN": 0.0}}, {"form": "B", "Mg": {"height_A": 0.18, "neighbours_A": {"Mo": [2.78, 3.02, 3.03, 3.04, 3.07, 3.17, 3.18, 3.22, 3.23, 3.24, 3.24, 3.25, 3.28, 3.3, 3.31, 3.34]}, "next_atom_beyond_those_A": 3.8, "Voronoi_volume_A3": 20.6, "from_the_nearest_Mo_site_A": 0.24, "Bader_charge_e": 1.58}, "Mo_atom_farthest_off_a_site": {"height_A": 0.18, "neighbours_A": {"Mo": [2.42, 2.56, 2.58, 2.59, 2.68, 2.7, 2.77]}, "next_atom_beyond_those_A": 3.14, "Voronoi_volume_A3": 16.0, "from_the_nearest_Mo_site_A": 1.28}, "Mg_to_that_A": 5.65, "host_atoms_well_off_their_sites": 2, "over_the_lowest_form_eV": {"r²SCAN": 0.0}}, {"form": "C", "Mg": {"height_A": 0.19, "neighbours_A": {"Mo": [2.82, 3.01, 3.03, 3.05, 3.15, 3.15, 3.15, 3.19, 3.21, 3.22, 3.23, 3.23, 3.26, 3.32, 3.33]}, "next_atom_beyond_those_A": 3.77, "Voronoi_volume_A3": 20.8, "from_the_nearest_Mo_site_A": 0.23, "Bader_charge_e": 1.57}, "Mo_atom_farthest_off_a_site": {"height_A": 0.98, "neighbours_A": {"Mo": [2.28, 2.51, 2.61, 2.61, 2.65, 2.77, 2.91, 2.96]}, "next_atom_beyond_those_A": 3.13, "Voronoi_volume_A3": 15.2, "from_the_nearest_Mo_site_A": 1.42}, "Mg_to_that_A": 4.63, "host_atoms_well_off_their_sites": 2, "over_the_lowest_form_eV": {"r²SCAN": 0.0}}, {"form": "D", "Mg": {"height_A": 0.17, "neighbours_A": {"Mo": [2.81, 3.02, 3.05, 3.07, 3.11, 3.17, 3.18, 3.2, 3.21, 3.21, 3.23, 3.25, 3.26, 3.29, 3.3]}, "next_atom_beyond_those_A": 3.8, "Voronoi_volume_A3": 20.9, "from_the_nearest_Mo_site_A": 0.24, "Bader_charge_e": 1.57}, "Mo_atom_farthest_off_a_site": {"height_A": 0.92, "neighbours_A": {"Mo": [2.27, 2.43, 2.64, 2.66, 2.75, 2.77, 2.93]}, "next_atom_beyond_those_A": 3.02, "Voronoi_volume_A3": 15.4, "from_the_nearest_Mo_site_A": 1.33}, "Mg_to_that_A": 4.57, "host_atoms_well_off_their_sites": 2, "over_the_lowest_form_eV": {"r²SCAN": 0.07}}, {"form": "E", "Mg": {"height_A": 1.01, "neighbours_A": {"Mo": [2.36, 2.51, 2.62, 2.62, 2.68, 2.71]}, "next_atom_beyond_those_A": 2.99, "Voronoi_volume_A3": 15.5, "from_the_nearest_Mo_site_A": 1.46, "Bader_charge_e": 1.49}, "host_atoms_well_off_their_sites": 1, "over_the_lowest_form_eV": {"r²SCAN": 0.94}}, {"form": "F", "Mg": {"height_A": 1.46, "neighbours_A": {"Mo": [2.6, 2.63, 2.68, 2.68, 2.71, 2.84, 2.84, 2.85, 2.89, 3.05, 3.05]}, "next_atom_beyond_those_A": 3.48, "Voronoi_volume_A3": 15.7, "from_the_nearest_Mo_site_A": 0.45, "Bader_charge_e": 1.54}, "Mo_atom_farthest_off_a_site": {"height_A": 0.88, "neighbours_A": {"Mo": [2.28, 2.44, 2.66, 2.66, 2.67, 2.77]}, "next_atom_beyond_those_A": 2.96, "Voronoi_volume_A3": 15.4, "from_the_nearest_Mo_site_A": 1.29}, "Mg_to_that_A": 4.01, "host_atoms_well_off_their_sites": 2, "over_the_lowest_form_eV": {"r²SCAN": 1.1}}, {"form": "G", "Mg": {"height_A": 0.19, "neighbours_A": {"Mo": [2.64, 2.68, 2.69, 2.69, 2.7, 2.7, 2.7, 2.72, 2.88, 2.89, 3.22, 3.23]}, "next_atom_beyond_those_A": 4.23, "Voronoi_volume_A3": 15.2, "from_the_nearest_Mo_site_A": 0.24, "Bader_charge_e": 1.53}, "Mo_atom_farthest_off_a_site": {"height_A": 0.38, "neighbours_A": {"Mo": [2.38, 2.46, 2.46, 2.59, 2.59, 2.7, 3.07, 3.08], "Mg": [2.64]}, "next_atom_beyond_those_A": 3.61, "Voronoi_volume_A3": 14.7, "from_the_nearest_Mo_site_A": 2.0}, "Mg_to_that_A": 2.64, "host_atoms_well_off_their_sites": 1, "over_the_lowest_form_eV": {"r²SCAN": 1.56}}], "lowest_form_over_the_lowest_state_of_Mg_here_eV": {"r²SCAN": 1.4, "PBEsol": 1.35, "RPBE": 1.23}, "main_hops": [{"hop": 1, "between_forms": ["E", "B"], "atoms_that_move_A": [["Mg", 4.67], ["Mo", 3.29], ["Mo", 1.3], ["Mo", 1.07]], "Mg_at_the_top": {"height_A": 0.17, "neighbours_A": {"Mo": [2.42, 2.44, 2.55, 2.57, 2.59, 2.69, 2.7, 3.14, 3.14]}, "next_atom_beyond_those_A": 3.78, "Voronoi_volume_A3": 15.0, "Bader_charge_e": 1.45}, "top_over_its_two_ends_eV": {"r²SCAN": [0.71, 1.65]}, "top_over_the_lowest_form_eV": {"r²SCAN": 1.65}}, {"hop": 2, "between_forms": ["one that isn't listed", "one that isn't listed"], "atoms_that_move_A": [["Mo", 2.84], ["Mg", 2.16], ["Mo", 1.39]], "Mg_at_the_top": {"height_A": 1.82, "neighbours_A": {"Mo": [2.55, 2.55, 2.58, 2.65, 2.75, 2.77, 2.94, 2.98, 3.02]}, "next_atom_beyond_those_A": 3.38, "Voronoi_volume_A3": 16.9, "Bader_charge_e": 1.48}, "top_over_the_lowest_form_eV": {"r²SCAN": 3.68}}, {"hop": 3, "between_forms": ["one that isn't listed", "one that isn't listed"], "atoms_that_move_A": [["Mg", 3.52], ["Mo", 2.43], ["Mo", 1.41], ["Mo", 1.38]], "Mg_at_the_top": {"height_A": 2.45, "neighbours_A": {"Mo": [2.51, 2.54, 2.62, 2.65, 2.76, 2.85, 2.87, 2.94, 3.03]}, "next_atom_beyond_those_A": 3.53, "Voronoi_volume_A3": 17.2, "Bader_charge_e": 1.49}, "top_over_the_lowest_form_eV": {"r²SCAN": 3.74}}, {"hop": 4, "between_forms": ["F", "G"], "atoms_that_move_A": [["Mg", 2.74], ["Mo", 2.36], ["Mo", 2.33]], "Mg_at_the_top": {"height_A": 0.9, "neighbours_A": {"Mo": [2.53, 2.59, 2.71, 2.82, 2.87, 2.95, 3.03, 3.19]}, "next_atom_beyond_those_A": 3.23, "Voronoi_volume_A3": 18.8, "Bader_charge_e": 1.53}, "top_over_its_two_ends_eV": {"r²SCAN": [2.72, 2.26]}, "top_over_the_lowest_form_eV": {"r²SCAN": 3.82}}], "lowest_route_along_[1-10]": {"hops_in_a_repeat": 2, "repeat_A": {"[1-10]": 4.46, "[33-2]": 0.0}, "highest_hop": 1, "migration_barrier_eV": {"r²SCAN": 1.65, "PBEsol": 1.72, "RPBE": 1.75}}, "lowest_route_along_[33-2]": {"hops_in_a_repeat": 17, "repeat_A": {"[1-10]": 6.68, "[33-2]": 7.39}, "highest_hop": 4, "migration_barrier_eV": {"r²SCAN": 3.82, "PBEsol": 3.79, "RPBE": 3.65}}}], "result": {"in the perfect crystal": {"carried_in_r²SCAN_by": "Mg in place of Mo, with one Mo vacancy", "activation_energy_eV": {"r²SCAN": 4.31, "PBEsol": 4.15, "RPBE": 3.86}}, "along [1-10]": {"carried_in_r²SCAN_by": "Mg as an interstitial, or on a site beside an interstitial Mo atom", "activation_energy_eV": {"r²SCAN": 3.05, "PBEsol": 3.08, "RPBE": 2.97}}, "along [33-2]": {"carried_in_r²SCAN_by": "Mg in place of Mo, with one Mo vacancy", "activation_energy_eV": {"r²SCAN": 4.05, "PBEsol": 3.99, "RPBE": 3.79}}, "segregation_energy_eV_negative_if_bound": {"r²SCAN": -1.16, "PBEsol": -1.1, "RPBE": -1.11}, "easiest_top_over_the_lowest_state_in_the_perfect_crystal_eV": {"r²SCAN": 1.89, "PBEsol": 1.98, "RPBE": 1.86}, "easiest_direction_less_the_perfect_crystal_eV": {"r²SCAN": -1.26, "PBEsol": -1.07, "RPBE": -0.89}, "agreement": "The methods agree on the sign. In r²SCAN, PBEsol and RPBE the activation energy is lower along the boundary. They span 0.37 eV, or 29% of the largest.", "with_the_segregation_energy_counted": {"about": "That difference plus the segregation energy is the change in the activation energy of the flux of Mg, while it's dilute and in equilibrium with the perfect crystal. A strongly bound one soon fills its sites, and then gains less.", "easiest_direction_less_the_perfect_crystal_eV": {"r²SCAN": -2.42, "PBEsol": -2.17, "RPBE": -2.0}, "agreement": "The methods agree on the sign. In r²SCAN, PBEsol and RPBE that flux has a lower activation energy along the boundary. They span 0.42 eV, or 17% of the largest."}, "log10_rates": {"about": "The common logarithm of (kT/h) exp(−E/kT), per second, with that activation energy as E. The prefactor is assumed, and entropies and correlation are left out, so it may be off by a few powers of ten.", "at_100_C": {"easiest direction": {"r²SCAN": -28.3, "PBEsol": -28.7, "RPBE": -27.2, "spread": 1.5}, "perfect crystal": {"r²SCAN": -45.3, "PBEsol": -43.2, "RPBE": -39.2, "spread": 6.1}}, "at_400_C": {"easiest direction": {"r²SCAN": -9.7, "PBEsol": -9.9, "RPBE": -9.1, "spread": 0.8}, "perfect crystal": {"r²SCAN": -19.1, "PBEsol": -17.9, "RPBE": -15.8, "spread": 3.3}}}}, "structures": {"of": "Mg as an interstitial, or on a site beside an interstitial Mo atom, at the boundary, relaxed in r²SCAN", "cell_A": [[6.6838, 7.3892, 0.0], [-6.6838, 7.3892, 0.0], [0.0, 0.0, 27.1508]], "boundary_at_z_A": 13.58, "symbols": "Mo Mo Mo Mo Mo Mo Mo Mo Mo Mo Mo Mo Mo Mo Mo Mo Mo Mo Mo Mo Mo Mo Mo Mo Mo Mo Mo Mo Mo Mo Mo Mo Mo Mo Mo Mo Mo Mo Mo Mo Mo Mo Mo Mo Mo Mo Mo Mo Mo Mo Mo Mo Mo Mo Mo Mo Mo Mo Mo Mo Mo Mo Mo Mo Mo Mo Mo Mo Mo Mo Mo Mo Mo Mo Mo Mo Mo Mo Mo Mo Mo Mo Mo Mo Mo Mo Mo Mo Mo Mo Mo Mo Mo Mo Mo Mo Mo Mo Mo Mo Mo Mo Mo Mo Mo Mo Mo Mo Mo Mo Mo Mo Mo Mo Mo Mo Mo Mo Mo Mo Mo Mo Mo Mo Mo Mo Mo Mo Mo Mo Mo Mo Mo Mo Mo Mo Mo Mo Mo Mo Mo Mo Mo Mo Mo Mo Mo Mo Mo Mo Mo Mo Mo Mo Mo Mo Mo Mo Mo Mo Mo Mo Mo Mo Mo Mo Mo Mo Mg", "lowest_form_A": [[-1.11, 7.18, 0.16], [-1.11, 4.39, 0.2], [3.34, 1.75, 0.41], [1.11, 6.43, 1.46], [1.11, 3.72, 1.67], [1.11, 1.04, 25.18], [1.11, 3.63, 25.9], [1.11, 6.36, 26.04], [-3.34, 14.56, 0.16], [-3.34, 11.78, 0.2], [1.11, 9.14, 0.41], [-1.11, 13.82, 1.46], [-1.11, 11.11, 1.67], [-1.11, 8.43, 25.18], [-1.11, 11.02, 25.9], [-1.11, 13.75, 26.04], [1.11, 14.56, 0.16], [1.11, 11.78, 0.2], [5.57, 9.14, 0.41], [3.34, 13.82, 1.46], [3.34, 11.11, 1.67], [3.34, 8.43, 25.18], [3.34, 11.02, 25.9], [3.34, 13.75, 26.04], [1.11, 1.13, 2.27], [-1.12, 5.72, 2.74], [3.34, 3.07, 3.07], [3.34, 0.4, 3.64], [1.11, 5.04, 4.13], [1.11, 2.4, 4.55], [-1.11, 7.09, 5.05], [-1.11, 4.4, 5.52], [3.34, 1.73, 5.96], [1.12, 6.42, 6.46], [1.11, 3.73, 6.94], [1.11, 1.04, 7.41], [-1.11, 5.74, 7.88], [3.34, 3.06, 8.35], [3.34, 0.39, 8.78], [1.12, 5.06, 9.32], [1.12, 2.41, 9.76], [-1.11, 7.06, 10.21], [-1.08, 4.38, 10.79], [3.32, 1.74, 11.13], [1.14, 6.34, 11.56], [1.11, 3.71, 12.28], [1.11, 0.94, 12.44], [3.39, 0.38, 13.75], [3.3, 3.0, 13.75], [1.11, 0.92, 15.07], [1.11, 3.68, 15.23], [1.14, 6.3, 15.94], [3.32, 1.7, 16.38], [-1.08, 4.33, 16.72], [-1.11, 7.01, 17.29], [1.12, 2.36, 17.75], [1.12, 5.0, 18.19], [3.34, 0.33, 18.73], [3.34, 3.0, 19.17], [-1.11, 5.67, 19.62], [1.11, 0.98, 20.1], [1.12, 3.66, 20.58], [1.11, 6.35, 21.06], [3.34, 1.66, 21.55], [-1.11, 4.32, 21.99], [-1.11, 7.0, 22.45], [1.11, 2.33, 22.95], [1.11, 4.95, 23.4], [3.34, 0.32, 23.85], [3.34, 2.98, 24.49], [-1.11, 5.63, 24.78], [-1.11, 8.52, 2.27], [-3.34, 13.11, 2.74], [1.11, 10.46, 3.07], [1.11, 7.79, 3.64], [-1.11, 12.43, 4.13], [-1.11, 9.79, 4.56], [-3.34, 14.48, 5.05], [-3.34, 11.79, 5.52], [1.11, 9.12, 5.97], [-1.12, 13.81, 6.45], [-1.12, 11.12, 6.94], [-1.11, 8.44, 7.41], [-3.35, 13.12, 7.89], [1.11, 10.46, 8.37], [1.11, 7.78, 8.81], [-1.12, 12.44, 9.31], [-1.12, 9.8, 9.75], [-3.36, 14.46, 10.21], [-3.37, 11.77, 10.82], [1.11, 9.14, 11.16], [-1.21, 13.78, 11.5], [-1.19, 11.06, 12.17], [-1.08, 8.41, 12.44], [1.16, 7.59, 13.75], [1.12, 10.29, 13.76], [-3.24, 12.97, 13.76], [-1.08, 8.38, 15.07], [-1.18, 11.03, 15.33], [-1.21, 13.74, 16.01], [1.11, 9.1, 16.35], [-3.37, 11.72, 16.69], [-3.36, 14.41, 17.3], [-1.12, 9.75, 17.76], [-1.12, 12.39, 18.2], [1.11, 7.72, 18.7], [1.11, 10.4, 19.15], [-3.35, 13.05, 19.62], [-1.11, 8.37, 20.09], [-1.12, 11.06, 20.58], [-1.12, 13.74, 21.06], [1.12, 9.05, 21.54], [-3.34, 11.71, 21.99], [-3.34, 14.39, 22.45], [-1.11, 9.72, 22.95], [-1.12, 12.34, 23.4], [1.11, 7.71, 23.85], [1.12, 10.37, 24.49], [-3.34, 13.02, 24.78], [3.34, 8.52, 2.27], [1.11, 13.1, 2.74], [5.57, 10.46, 3.07], [5.57, 7.79, 3.64], [3.34, 12.43, 4.13], [3.34, 9.79, 4.56], [1.11, 14.48, 5.05], [1.11, 11.79, 5.53], [5.57, 9.12, 5.96], [3.34, 13.81, 6.45], [3.34, 11.12, 6.94], [3.34, 8.44, 7.42], [1.11, 13.12, 7.9], [5.58, 10.46, 8.35], [5.57, 7.78, 8.78], [3.34, 12.44, 9.3], [3.34, 9.8, 9.76], [1.12, 14.45, 10.21], [1.11, 11.81, 10.87], [5.59, 9.12, 11.13], [3.41, 13.78, 11.5], [3.41, 11.07, 12.17], [3.31, 8.39, 12.44], [5.49, 7.74, 13.75], [5.62, 10.24, 13.76], [-0.12, 12.77, 13.76], [3.31, 8.36, 15.07], [3.41, 11.04, 15.34], [3.42, 13.74, 16.01], [5.59, 9.07, 16.38], [1.11, 11.76, 16.64], [1.12, 14.4, 17.3], [3.34, 9.75, 17.76], [3.34, 12.38, 18.21], [5.57, 7.72, 18.73], [5.58, 10.4, 19.17], [1.11, 13.06, 19.61], [3.34, 8.37, 20.09], [3.34, 11.06, 20.58], [3.34, 13.74, 21.06], [5.57, 9.05, 21.55], [1.11, 11.71, 21.99], [1.11, 14.38, 22.45], [3.34, 9.72, 22.95], [3.34, 12.34, 23.4], [5.57, 7.71, 23.85], [5.57, 10.37, 24.49], [1.11, 13.02, 24.78], [-4.38, 5.4, 13.76], [-1.15, 5.63, 13.75]], "top_of_the_easiest_route_A": [[-1.11, 7.18, 0.16], [-1.11, 4.39, 0.2], [3.34, 1.75, 0.41], [1.11, 6.43, 1.46], [1.11, 3.72, 1.67], [1.11, 1.04, 25.18], [1.11, 3.63, 25.9], [1.11, 6.36, 26.04], [-3.34, 14.56, 0.16], [-3.34, 11.78, 0.2], [1.11, 9.14, 0.41], [-1.11, 13.82, 1.46], [-1.11, 11.11, 1.67], [-1.11, 8.43, 25.18], [-1.11, 11.02, 25.9], [-1.11, 13.75, 26.04], [1.11, 14.56, 0.16], [1.11, 11.78, 0.2], [5.57, 9.14, 0.41], [3.34, 13.82, 1.46], [3.34, 11.11, 1.67], [3.34, 8.43, 25.18], [3.34, 11.02, 25.9], [3.34, 13.75, 26.04], [1.11, 1.13, 2.28], [-1.12, 5.72, 2.74], [3.34, 3.08, 3.07], [3.34, 0.4, 3.64], [1.11, 5.05, 4.13], [1.11, 2.41, 4.55], [-1.11, 7.09, 5.05], [-1.11, 4.4, 5.53], [3.34, 1.74, 5.97], [1.11, 6.43, 6.45], [1.11, 3.74, 6.94], [1.11, 1.04, 7.41], [-1.11, 5.74, 7.9], [3.35, 3.07, 8.36], [3.34, 0.39, 8.81], [1.11, 5.07, 9.29], [1.11, 2.39, 9.73], [-1.11, 7.08, 10.22], [-1.12, 4.38, 10.81], [3.38, 1.72, 11.15], [1.11, 6.44, 11.46], [1.11, 3.53, 12.03], [1.12, 0.95, 12.43], [3.37, 0.28, 13.74], [3.35, 3.02, 13.77], [-1.54, 5.68, 13.77], [1.12, 0.94, 15.05], [1.12, 3.51, 15.49], [1.12, 6.39, 16.05], [3.37, 1.66, 16.36], [-1.11, 4.33, 16.71], [-1.11, 7.01, 17.28], [1.12, 2.33, 17.77], [1.12, 5.0, 18.23], [3.34, 0.31, 18.69], [3.35, 2.99, 19.16], [-1.11, 5.67, 19.61], [1.12, 0.96, 20.09], [1.12, 3.66, 20.58], [1.12, 6.35, 21.06], [3.35, 1.66, 21.54], [-1.11, 4.32, 21.99], [-1.11, 6.99, 22.45], [1.12, 2.32, 22.95], [1.12, 4.94, 23.4], [3.34, 0.32, 23.84], [3.34, 2.98, 24.49], [-1.11, 5.63, 24.78], [-1.12, 8.52, 2.27], [-3.34, 13.11, 2.74], [1.11, 10.46, 3.07], [1.11, 7.8, 3.64], [-1.12, 12.44, 4.13], [-1.11, 9.8, 4.56], [-3.34, 14.48, 5.05], [-3.34, 11.79, 5.53], [1.11, 9.13, 5.97], [-1.12, 13.82, 6.46], [-1.11, 11.13, 6.94], [-1.11, 8.44, 7.42], [-3.34, 13.13, 7.9], [1.11, 10.47, 8.36], [1.11, 7.8, 8.79], [-1.12, 12.46, 9.33], [-1.11, 9.83, 9.76], [-3.34, 14.46, 10.22], [-3.34, 11.78, 10.82], [1.12, 9.18, 11.14], [-1.12, 13.74, 11.58], [-1.11, 11.16, 12.28], [-1.1, 8.46, 12.45], [1.12, 7.78, 13.75], [1.12, 10.44, 13.78], [-2.9, 13.06, 13.8], [-1.1, 8.41, 15.06], [-1.13, 11.08, 15.26], [-1.11, 13.69, 15.89], [1.12, 9.12, 16.38], [-3.33, 11.72, 16.71], [-3.34, 14.4, 17.28], [-1.1, 9.75, 17.76], [-1.11, 12.39, 18.18], [1.12, 7.72, 18.72], [1.12, 10.4, 19.16], [-3.34, 13.06, 19.61], [-1.11, 8.36, 20.09], [-1.11, 11.05, 20.57], [-1.11, 13.73, 21.05], [1.12, 9.05, 21.54], [-3.34, 11.71, 21.99], [-3.34, 14.38, 22.45], [-1.11, 9.71, 22.95], [-1.11, 12.34, 23.4], [1.11, 7.71, 23.85], [1.11, 10.37, 24.48], [-3.34, 13.02, 24.78], [3.34, 8.52, 2.27], [1.11, 13.11, 2.74], [5.57, 10.46, 3.07], [5.57, 7.79, 3.64], [3.34, 12.44, 4.13], [3.34, 9.8, 4.56], [1.11, 14.48, 5.06], [1.11, 11.79, 5.53], [5.57, 9.13, 5.97], [3.34, 13.82, 6.46], [3.34, 11.13, 6.94], [3.34, 8.44, 7.42], [1.11, 13.12, 7.9], [5.56, 10.46, 8.36], [5.57, 7.78, 8.81], [3.34, 12.46, 9.33], [3.34, 9.83, 9.76], [1.11, 14.46, 10.21], [1.12, 11.81, 10.86], [5.54, 9.11, 11.15], [3.35, 13.74, 11.58], [3.34, 11.16, 12.27], [3.33, 8.46, 12.45], [5.55, 7.68, 13.74], [5.57, 10.41, 13.76], [1.11, 13.06, 14.07], [3.34, 8.41, 15.06], [3.37, 11.09, 15.26], [3.35, 13.69, 15.9], [5.55, 9.05, 16.36], [1.12, 11.74, 16.68], [1.12, 14.39, 17.27], [3.34, 9.75, 17.76], [3.35, 12.39, 18.18], [5.58, 7.7, 18.69], [5.57, 10.38, 19.16], [1.12, 13.05, 19.6], [3.35, 8.36, 20.09], [3.35, 11.05, 20.58], [3.35, 13.73, 21.05], [5.57, 9.04, 21.54], [1.12, 11.71, 21.99], [1.12, 14.38, 22.44], [3.34, 9.71, 22.95], [3.34, 12.34, 23.4], [5.57, 7.7, 23.84], [5.57, 10.37, 24.48], [1.12, 13.02, 24.78], [1.12, 5.23, 13.75]]}, "notes_on_the_results": {"doubts": ["For Mg in place of Mo, with one Mo vacancy, at the boundary: its highest hop along [1-10] moves 5 atoms at once, by 9.1 Å in all, in a cell only 10.0 Å wide, so its barrier may depend on that width.", "For Mg as an interstitial, or on a site beside an interstitial Mo atom, at the boundary: its highest hop along [1-10] moves 4 atoms at once, by 10.3 Å in all, in a cell only 10.0 Å wide, so its barrier may depend on that width."]}, "run_times": ["search for forms and paths on the learned potential PET-MAD, 32 runs (127 to 169 atoms): 1 to 3,639 s each on 8 vCPUs (AMD EPYC, AMD EPYC 9755, Intel Xeon).", "search for forms and paths on the learned potential PET-MAD, 3 runs (167 to 169 atoms): 54 to 11,491 s each on 16 vCPUs (AMD EPYC 9755).", "force constants on the learned potential PET-MAD, from which DFT's optimiser starts, 28 runs (167 to 169 atoms): 46 to 352 s each on 8 vCPUs (AMD EPYC 9755).", "r²SCAN relaxations of forms, paths and saddles in the DFT code, 33 runs (167 to 169 atoms): 12 to 369 s each on one H100.", "r²SCAN single point, with a search for lower electronic states, in the DFT code, 24 runs (127 to 169 atoms): 32 to 59 s each on one H100.", "PBEsol stresses of the perfect crystal, for its lattice, in the DFT code (1 atoms): 5 s on 16 vCPUs (AMD EPYC).", "PBEsol single point, with a search for lower electronic states, in the DFT code, 11 runs (127 to 169 atoms): 23 to 33 s each on one H100.", "RPBE stresses of the perfect crystal, for its lattice, in the DFT code (1 atoms): 4 s on 16 vCPUs (AMD EPYC).", "RPBE single point, with a search for lower electronic states, in the DFT code, 11 runs (127 to 169 atoms): 19 to 39 s each on one H100.", "r²SCAN single point, with a search for lower electronic states, in the DFT code (168 atoms): 50 s on one H200.", "PBEsol single point, with a search for lower electronic states, in the DFT code (168 atoms): 21 s on one H200.", "RPBE single point, with a search for lower electronic states, in the DFT code (168 atoms): 23 s on one H200.", "r²SCAN relaxations of forms, paths and saddles in the DFT code, 5 runs (127 to 128 atoms): 361 to 1,379 s each on 8 vCPUs (AMD EPYC 9755).", "r²SCAN single point, with a search for lower electronic states, in the DFT code (128 atoms): 265 s on 16 vCPUs (AMD EPYC).", "PBEsol single point, with a search for lower electronic states, in the DFT code (128 atoms): 143 s on 16 vCPUs (AMD EPYC).", "RPBE single point, with a search for lower electronic states, in the DFT code (128 atoms): 108 s on 16 vCPUs (AMD EPYC)."]}